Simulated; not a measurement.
{"formula": "Rb2USnS4", "space_group": "P2/m", "property": "effective masses", "method": {"name": "r²SCAN+rVV10 without spin–orbit coupling or phonons, as the bare bands' conductivity masses, averaged over each edge's carriers at 300 K", "program": "The DFT code and BoltzTraP2 26.3.1"}, "notes": ["A carrier's mass is the harmonic mean over directions.", "The distance to the next band is the least at one k-point, among the states within 0.1 eV of the edge.", "The moments are held in their order, which a real crystal may have lost at 300 K. Another order, even of nearly the same energy, can halve or double a heavy mass.", "Values are capped at 50 mₑ. A heavier mass is only rough, and the interpolation's noise can make it far too light.", "In reality an actinide's 5f bands are much changed by spin–orbit coupling and by correlation, which are left out, so the figures for any edge that is made of them are only a rough guide.", "The remaining notes are on the crystal's structure and ground state.", "A partly filled 5f shell has several states in r²SCAN, and a calculation can end in one that is up to 0.1 eV per atom above the lowest, with another gap and another ranking of the magnetic orders.", "The ground state's moments on uranium are the spins alone, without the orbital moments that spin–orbit coupling brings. The real moments on uranium, and their order, may be quite different, or they may vanish.", "r²SCAN puts the filled 5f levels of uranium too high and the empty ones too low, so the real gap may be much wider than r²SCAN's.", "r²SCAN+rVV10 can choose the wrong magnetic order, or give one to a crystal that really has none."], "caution": "Some of these results are doubtful; see the notes after them.", "values": {"electron_mass_mₑ": 7.3, "electron_masses_by_direction_mₑ": {"along b": 3.3, "along c": 9.3, "normal to the bc plane": "over 50"}, "electron_density_of_states_mass_mₑ": 5.3, "effective_density_of_conduction_states_at_300_K_per_cm3": 3.1e+20, "distance_to_the_next_conduction_band_of_its_spin_eV": 0.05, "hole_mass_mₑ": 2.3, "hole_masses_by_direction_mₑ": {"along b": 0.76, "along c": "over 50", "normal to the bc plane": "over 50"}, "hole_density_of_states_mass_mₑ": 5.1, "effective_density_of_valence_states_at_300_K_per_cm3": 2.9e+20, "distance_to_the_next_valence_band_of_its_spin_eV": 0.32}, "structure": {"cell": {"a": 7.293, "b": 4.161, "c": 7.824, "beta": 107.29}, "sites": [["Rb", "1a", 0, 0, 0], ["Rb", "1e", 0.5, 0.5, 0], ["U", "1f", 0, 0.5, 0.5], ["Sn", "1g", 0.5, 0, 0.5], ["S", "2m", 0.2177, 0, 0.6934], ["S", "2n", 0.2453, 0.5, 0.3052]], "relaxed_in": "r²SCAN+rVV10", "starting_structure": "a calculated one from the Alexandria database"}, "ground_state": {"method": "r²SCAN+rVV10", "program": "dft", "energy_above_hull_meV_per_atom": 3, "magnetic_order": "antiferromagnetic"}, "notes_on_the_results": {"notes": ["Electrons: 3.28 mₑ along b, 9.28 along c and over 2400 normal to the bc plane, with a harmonic mean of 7.26. Their density-of-states mass, with all bands and valleys, is 5.31 mₑ. At the edge's own wavevector, the next band of its spin lies 0.13 eV higher. Among the states within 0.1 eV of the edge, that vertical distance falls to about 0.05 eV.", "Holes: 0.76 mₑ along b, 220 along c and 68000 normal to the bc plane, with a harmonic mean of 2.26. Their density-of-states mass, with all bands and valleys, is 5.10 mₑ. At the edge's own wavevector, the next band of its spin lies 0.37 eV lower. Among the states within 0.1 eV of the edge, that vertical distance falls to about 0.32 eV.", "The gap of these bands, 0.72 eV, is well under HSE06's, 1.97, so their edges may be other states than the real ones, or have other shapes.", "The magnetic cell is twice as large as the crystal's primitive cell. That folds the bands, so the next band can be the same one, brought from another wavevector."], "on_the_method": {"known_error": "We have no test on magnets or on bands as narrow as its electrons', whose masses depend strongly on the functional, and whose real carriers often hop as small polarons."}}, "run_times": {"this_property": ["r²SCAN+rVV10 single point with band energies, 5 runs (16 atoms, 100 k-points, spin-polarised): from 35 s (bands at 39 k-points) to 90 s (bands at 320 k-points) on 16 vCPUs (Intel Xeon), summing to 5.3 min.", "BoltzTraP2, band interpolation and Boltzmann transport (16 atoms, 12 bands, 365 irreducible k-points): 8 s on 4 vCPUs (Intel Xeon).", "Together these used 86 vCPU-minutes."]}}